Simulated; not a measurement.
{"formula": "Bi3AlS6", "space_group": "Cmc2_1", "property": "second-order optical susceptibility", "method": {"name": "r²SCAN perturbation theory to third order, for the electrons at low frequency with the ions held, on the structure from r²SCAN+rVV10", "program": "The DFT code, with our own scripts for the figures over directions", "known_error": "In our tests on 17 crystals with gaps over 1.5 eV in r²SCAN, a main entry was typically 15% from the one measured with infrared light and at worst 3 times it, in NaNO₂, and small entries were far rougher."}, "notes": ["The response has local fields but no excitons, and keeps r²SCAN's own gap, which is about 1.9 eV on its k-mesh, though a mesh can miss the band edges.", "d is half of χ⁽²⁾, in Voigt's notation with x, y and z along a, b and c. Symmetry, and Kleinman's at low frequency, gives the entries that aren't listed, and all change sign in the inverted crystal.", "A powder's d is Kurtz and Perry's root mean square over orientations, which ignores phase matching. The largest d is a size, without its sign.", "If spin–orbit coupling, which this response leaves out, makes the real gap narrower than r²SCAN's is without it, the electrons' response is probably larger.", "Where a cation has a lone pair, as Pb, Bi and Sn can, r²SCAN can greatly overstate the polar distortion, as it did in PbTiO₃ and Sn₂P₂S₆.", "The tests that give the known error had no compound of Bi.", "The remaining notes are on the crystal's structure and ground state.", "Without spin–orbit coupling, the gap in r²SCAN+rVV10 of a compound of Pb, Bi or Po can be far wider than the real one, as it is in PbTe and Bi₂Te₃.", "With spin–orbit coupling a gap in r²SCAN+rVV10 is usually too narrow, so it needn't be nearer the real one than the gap without."], "structure": {"cell": {"a": 10.965, "b": 13.591, "c": 6.534}, "sites": [["Bi", "4a", 0, 0.1032, 0], ["Bi", "8b", 0.1858, 0.396, 0.0675], ["Al", "4a", 0, 0.3018, 0.6145], ["S", "4a", 0, 0.2801, 0.2763], ["S", "4a", 0, 0.454, 0.7527], ["S", "8b", 0.1609, 0.027, 0.2866], ["S", "8b", 0.163, 0.2357, 0.7781]], "relaxed_in": "r²SCAN+rVV10", "starting_structure": "a calculated one from the Alexandria database"}, "values": {"powder_d_pm_per_V": 25.0, "largest_d_with_pump_and_harmonic_polarised_alike_pm_per_V": 33.9, "light_polarised_for_that_d": "along c", "d_pm_per_V": {"d33": -33.9, "d32": 27.2, "d31": 23.9}, "refractive_indices_for_light_polarised": {"along a": 3.307, "along b": 3.219, "along c": 3.232}, "miller_ratio_pm_per_V": 0.028}, "ground_state": {"method": "r²SCAN+rVV10", "program": "dft", "energy_above_hull_meV_per_atom": 36, "magnetic_order": "none"}, "notes_on_the_results": {"notes": ["Miller's ratio is the powder's d over the cube of the mean linear susceptibility. The run bounds its own numerical error at 0.02 pm/V in an entry of d."]}, "run_times": {"this_property": ["r²SCAN DFPT Raman tensors and χ⁽²⁾ with their ground state (20 atoms, 36 k-points, 96-point k-mesh for the density and further k-points of its own for the field's response): 7.8 min on 16 vCPUs (AMD EPYC)."]}}